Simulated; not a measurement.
{"formula": "NiPt5", "space_group": "P-62m", "property": "band gap", "method": {"name": "HSE06, without phonons or spin–orbit coupling", "program": "dft", "known_error": "In our tests HSE06 closed several narrow gaps, of up to 0.3 eV, and an optical one of 0.75 eV. A zero can also be false where the real crystal has a lower symmetry."}, "notes": ["The remaining notes are on the crystal's structure and ground state.", "r²SCAN can give a metal moments that are too large, or that the real one lacks, and can choose the wrong order."], "caution": "The crystal's structure or ground state is in some doubt; see the notes after the results.", "values": {"band_gap_eV": 0.0}, "structure": {"cell": {"a": 4.713, "c": 4.621}, "sites": [["Ni", "1a", 0, 0, 0], ["Pt", "2c", "1/3", "2/3", 0], ["Pt", "3g", 0.3328, 0, 0.5]], "relaxed_in": "r²SCAN", "starting_structure": "a calculated one from the Alexandria database"}, "ground_state": {"method": "r²SCAN", "program": "dft", "energy_above_hull_meV_per_atom": 90, "band_gap_eV": 0.0, "band_gap_with_spin_orbit_eV": 0.0, "magnetic_order": "ferromagnetic"}, "notes_on_the_results": {"notes": ["Neither spin has a gap at the Fermi level in HSE06.", "The remaining notes are on the crystal's structure and ground state.", "Another structure of this formula, one from Alexandria in space group Cmmm, lies 90 meV per atom below the crystal."]}, "run_times": {"this_property": ["HSE06 single point with band energies (6 atoms, 6×6×6 k-mesh, bands at 11 k-points, spin-polarised): 5.1 min on 16 vCPUs (AMD EPYC).", "HSE06 single point (6 atoms, 6×6×6 k-mesh, spin-polarised): 53 s on 16 vCPUs (AMD EPYC).", "Together these used 95 vCPU-minutes."]}}